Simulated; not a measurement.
{"formula": "Ga3Ge", "space_group": "Pm-3m", "property": "electric field gradients and quadrupole couplings", "method": {"name": "r²SCAN", "program": "dft", "known_error": "In our tests on 74 crystals, 83 quadrupole couplings of various elements lay typically 10% from the measured ones, and within 25% four times in five, though small ones can be far off."}, "notes": ["The gradients are for atoms at rest. Vzz is the tensor's principal value of largest size. A coupling is the size of eQVzz/h, for the isotope's tabulated quadrupole moment Q (Stone, IAEA, INDC(NDS)-0833, 2021)."], "caution": "Some of these results are doubtful; see the notes after them.", "structure": {"cell": {"a": 4.172}, "sites": [["Ga", "3c", 0, 0.5, 0.5], ["Ge", "1a", 0, 0, 0]], "relaxed_in": "r²SCAN", "starting_structure": "a calculated one from the Materials Project"}, "values": {"sites": {"Ga": {"Vzz_1e21_V_per_m2": 0.16, "asymmetry": 0.0, "Vzz_axis": "along ⟨100⟩", "isotope": "69Ga", "quadrupole_coupling_size_MHz": 0.659, "highest_NQR_line_MHz": 0.33}, "Ge": {"Vzz_1e21_V_per_m2": 0.0}}}, "ground_state": {"method": "r²SCAN", "program": "dft", "energy_above_hull_meV_per_atom": 248, "magnetic_order": "none"}, "notes_on_the_results": {"notes": ["At Ga, a coarser mesh of k-points changes the gradient by 12%.", "Among the atoms of Ga, Vzz lies along 3 different directions.", "By Löwdin's projections, Ga's p orbital along the axis of Vzz holds 0.58 electrons, and the two across it 0.58 each on average. These counts move charge from anions to cations, so they compare only between sites with like neighbours, and to about 0.03 electron. In our tests an imbalance of under 0.2 electron followed the gradient poorly."]}, "run_times": {"this_property": ["r²SCAN single point with electric field gradients, 2 runs (4 atoms): 13 s (5,488 k-points) and 21 s (13,718 k-points) on 4 vCPUs.", "r²SCAN single point (4 atoms, 2,916 k-points): 8 s on 4 vCPUs (AMD EPYC).", "Together these used 2.8 vCPU-minutes."]}}